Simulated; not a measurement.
{"formula": "Y4Mg", "space_group": "R-3m", "property": "a calculation that gave no result", "of": {"calculation": "magnetocrystalline anisotropy", "settings": {"functional": "r2SCAN", "self-consistent": false}}, "method": {"name": "magnetocrystalline anisotropy, for the crystal as relaxed in r²SCAN", "program": "dft"}, "notes": ["The remaining notes are on the crystal's structure and ground state.", "r²SCAN can give a metal moments that are too large, or that the real one lacks, and can choose the wrong order."], "caution": "The crystal's structure or ground state is in some doubt; see the notes after the results.", "structure": {"cell": {"a": 3.599, "c": 42.424}, "sites": [["Y", "6c", 0, 0, 0.132], ["Y", "6c", 0, 0, 0.3964], ["Mg", "3a", 0, 0, 0]], "relaxed_in": "r²SCAN", "starting_structure": "a calculated one from the Alexandria database"}, "ground_state": {"method": "r²SCAN", "program": "dft", "energy_above_hull_meV_per_atom": 74, "magnetic_order": "ferromagnetic", "kind_of_order_is_decided_in_this_method": false}, "notes_on_the_results": {"notes": ["The anisotropy is not settled, since the spins' response to spin–orbit coupling could not be solved.", "The remaining notes are on the crystal's structure and ground state.", "Another structure of this formula, one built by analogy with a form of La₄Mg, in space group I4/mmm, lies 47 meV per atom below the crystal.", "The magnetic order is undecided, since the lowest states are too close to rank with confidence."]}, "run_times": {"this_calculation": ["r²SCAN single point with force-theorem magnetic anisotropy, stopped by an error, 2 runs (5 atoms, 256 k-points, spin-polarised): 28 to 54 s each on 16 vCPUs (Intel Xeon)."]}}